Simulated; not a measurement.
{"film": "amorphous In–Ga oxide (In:Ga = 2:1)", "defect": "an oxygen vacancy", "method": "Plane-wave PAW DFT in VASP 6.6.1, with the potentials In_d, Ga_d_GW, Zn, O and H, at 450 eV, in a periodic amorphous cell of about 72 metal atoms, made self-consistent at the one k-point (¼, ¼, ¼). Each run begins with a rough one in PBEsol, which in a charged cell gives a BRMIX warning, as it starts from neutral atoms. Every run is a single point at a structure that r²SCAN relaxed in our DFT code, in a cell that a learned potential had quenched. A defect's structure is a minimum from a search about one site. It needn't be the lowest there, nor its charge the stable one. The cell has one defect for about 100 O, and a uniform background cancels any charge. Its O are matched to the perfect film's by the least movement, which also names any vacant site, and a distance from the defect is from the nearest of that site and its H. The O K edge is the absorption of X-rays by one O's 1s electron, in the dipole approximation, as the mean of three polarisations. The cell is made self-consistent, without spin, with a whole 1s electron or half of one taken from that O and from the cell, in the meta-GGA r²SCAN or LAK. With that density held, the empty levels are found at four special k-points. A line's energy is its level, plus the cost in total energy of the whole hole in the same functional, plus one constant for each method, which puts crystalline ZnO's highest peak at 537.6 eV, the median of seven published spectra, which span 1.1 eV. Lines are Gaussians, 1 eV wide at half height, and there are no vibrations or excitations of a second electron. Everything is for 528 to 548 eV. The edge is where the cross-section first reaches 0.25 Mb, the mean energy is weighted by it, and a peak is a maximum that stands out by 3% of the highest. An initial-state shift is the depth of r²SCAN's 1s level with no hole, less the mean in the perfect cell. For that, the levels of the half of the atoms that lie furthest from the defect are aligned with the perfect cell's. The O is the hydroxyl's, or at a vacancy the one within 4 Å whose level the vacancy changes most, up or down. It's compared with the O at the same site of the perfect film. A film's spectrum would be the mean over all its O. In, Ga and Zn count as bonded to O within 2.65, 2.35 and 2.5 Å, and to H within 2.45, 2.2 and 2.25, and H to O within 1.3.", "film's_making": "The film is modelled by 8 cubic, periodic and stoichiometric cells of 180 atoms, with no surface and no hydrogen of their own. A learned potential cooled each from a melt, at 10 K/ps from 1,900 to 700 K, at no pressure. r²SCAN relaxed the cells to zero pressure, though a cube keeps a shear stress of about 1 GPa, and aged them: it put a vacancy (neutral, and +2) or a proton at each O, or a hydride beside each metal atom, relaxed, undid that and relaxed again, and kept any form that was over 0.04 eV lower with no O–O or metal–metal bond. A wider search can still find lower ones. A sputtered or ALD film isn't made so, and its structure may differ.", "known_errors": "At three sites in r²SCAN with a whole hole, a 3×3×3 mesh in place of the four k-points changed the cross-section by 1% on average, and moved the edge and peaks by at most 0.1 eV, though a faint peak can come or go. No larger cell was tried, and no second code has repeated a spectrum.", "lab_check": "Six measured peaks of crystalline β-Ga₂O₃, In₂O₃ and Mg(OH)₂ were compared with our nearest ones. On the scale that we had fixed beforehand, from the highest peaks of ZnO and MgO, r²SCAN's with a whole hole were 1.0 eV off on average, or 30% of the peaks' spacing, which misses our bar of 15%. That matched different peaks of MgO, so after seeing the spectra we set the scale here on ZnO alone. On it the miss is 0.5 eV (15%) with a whole hole in either functional, which is no fresh test. Half a hole does as well on the oxides, but gives no separate first peak in the hydroxide. The heights weren't checked, and we found no measured spectrum of a film like these or of a defect.", "series": "O K edges: oxygen vacancies in amorphous In–Ga oxide (In:Ga = 2:1)", "cell": {"name": "cell 8, site 142", "atoms_with_no_defect": "In48 Ga24 O108", "side_Å": 13.11, "film's_density_g/cm³": 6.44}, "charge": "0", "metals_about_the_vacant_site_in_the_perfect_film": "In2Ga", "atoms_within_4_Å_of_the_defect_or_described_below,_by_their_numbers_in_this_cell,_xyz_in_Å": "the vacant site: 0.00 0.00 0.00; Ga 67: 0.56 -1.26 0.83; In 20: -1.81 -0.70 -0.50; O 93: -1.62 1.49 -0.77; In 39: 0.39 2.11 -1.45; O 165: 1.99 -1.73 -0.43; O 103: 1.01 -0.72 2.57; O 115: -1.04 -1.18 -2.42; O 95: 1.46 0.53 -2.48; O 144: 0.86 2.52 1.63; In 42: 1.01 -1.52 -2.54; O 82: -2.51 -0.85 1.87; O 92: -0.12 -2.99 1.30; In 23: -1.29 2.92 1.10; O 149: 2.43 2.28 -0.71; Ga 66: 2.61 1.93 1.23; O 138: -2.19 -2.92 0.00; O 162: 3.60 0.39 0.73; In 6: 0.58 1.35 3.47; O 106: -1.51 1.78 3.02; Ga 71: -1.90 -2.64 2.01; O 108: -0.31 3.91 -0.50", "about_this_form": ["In r²SCAN this form's highest filled level lies 0.3 to 0.7 eV under the conduction edge. "], "O": "atom 93", "is": "the most changed O within 4 Å", "neighbours_(and_how_many_O_each_metal_has)": "In at 2.15 Å (5 O), In at 2.21 Å (5 O), In at 2.22 Å (5 O), In at 2.38 Å (6 O)", "from_the_defect_Å": 2.33, "in_the_perfect_film": "In at 2.06 Å (5 O), In at 2.15 Å (6 O), In at 2.28 Å (6 O), In at 2.42 Å (6 O)", "moved_from_there_Å": 0.26, "initial-state_shift_in_r²SCAN_eV": 0.73, "of_which_the_change_from_the_perfect_film_eV": 0.52, "absorption_in_the_perfect_film": {"cross-section_in_Mb_at_every_0.5_eV_from_528_eV": {"r²SCAN, whole hole": "0.00 0.00 0.00 0.00 0.00 0.02 0.08 0.25 0.59 1.11 1.49 1.32 0.88 0.56 0.43 0.50 0.52 0.43 0.37 0.41 0.51 0.61 0.63 0.57 0.47 0.45 0.51 0.52 0.45 0.39 0.35 0.35 0.37 0.34 0.30 0.28 0.31 0.36 0.39 0.38 0.37", "r²SCAN, half a hole": "0.00 0.00 0.00 0.00 0.02 0.05 0.13 0.28 0.57 1.06 1.54 1.57 1.20 0.74 0.60 0.66 0.61 0.51 0.48 0.54 0.64 0.71 0.72 0.64 0.56 0.62 0.69 0.62 0.53 0.45 0.41 0.43 0.42 0.36 0.32 0.33 0.38 0.40 0.40 0.39 0.40", "LAK, whole hole": "0.00 0.00 0.00 0.00 0.01 0.03 0.10 0.28 0.65 1.16 1.49 1.27 0.84 0.55 0.44 0.48 0.46 0.38 0.34 0.37 0.48 0.58 0.59 0.54 0.45 0.42 0.48 0.51 0.45 0.40 0.37 0.37 0.38 0.35 0.29 0.27 0.30 0.35 0.38 0.37 0.36"}, "peaks_in_eV_(and_Mb)": {"r²SCAN, whole hole": "533.1 (1.51), 535.8 (0.53), 538.8 (0.63), 541.2 (0.53)", "r²SCAN, half a hole": "533.3 (1.61), 535.5 (0.67), 538.8 (0.72), 541.0 (0.69)", "LAK, whole hole": "533.0 (1.49), 538.8 (0.60), 541.3 (0.51)"}, "edge_eV": {"r²SCAN, whole hole": 531.51, "r²SCAN, half a hole": 531.42, "LAK, whole hole": 531.44}, "mean_energy_eV": {"r²SCAN, whole hole": 538.12, "r²SCAN, half a hole": 538.1, "LAK, whole hole": 538.07}}, "absorption_with_the_defect": {"cross-section_in_Mb_at_every_0.5_eV_from_528_eV": {"r²SCAN, whole hole": "0.00 0.00 0.00 0.00 0.00 0.04 0.14 0.32 0.69 1.17 1.43 1.24 0.90 0.72 0.61 0.55 0.51 0.43 0.43 0.50 0.54 0.55 0.57 0.52 0.42 0.35 0.35 0.38 0.38 0.37 0.34 0.33 0.34 0.34 0.31 0.28 0.29 0.31 0.35 0.37 0.36", "r²SCAN, half a hole": "0.00 0.00 0.00 0.00 0.03 0.09 0.19 0.38 0.72 1.15 1.50 1.49 1.23 0.95 0.77 0.72 0.63 0.55 0.58 0.63 0.64 0.70 0.71 0.62 0.50 0.45 0.47 0.46 0.45 0.42 0.40 0.40 0.39 0.35 0.32 0.31 0.34 0.36 0.37 0.36 0.37", "LAK, whole hole": "0.00 0.00 0.00 0.00 0.01 0.05 0.16 0.35 0.76 1.21 1.40 1.18 0.87 0.71 0.60 0.52 0.45 0.39 0.41 0.46 0.49 0.52 0.54 0.49 0.41 0.34 0.33 0.37 0.38 0.37 0.35 0.34 0.35 0.34 0.31 0.28 0.28 0.31 0.34 0.36 0.35"}, "peaks_in_eV_(and_Mb)": {"r²SCAN, whole hole": "533.0 (1.43), 538.9 (0.57), 541.8 (0.38)", "r²SCAN, half a hole": "533.2 (1.55), 538.8 (0.71)", "LAK, whole hole": "533.0 (1.40), 538.9 (0.54), 541.9 (0.38)"}, "edge_eV": {"r²SCAN, whole hole": 531.34, "r²SCAN, half a hole": 531.2, "LAK, whole hole": 531.27}, "mean_energy_eV": {"r²SCAN, whole hole": 537.79, "r²SCAN, half a hole": 537.7, "LAK, whole hole": 537.75}}, "change_from_the_perfect_film_eV": {"edge": {"r²SCAN, whole hole": -0.17, "r²SCAN, half a hole": -0.22, "LAK, whole hole": -0.16}, "mean energy": {"r²SCAN, whole hole": -0.33, "r²SCAN, half a hole": -0.4, "LAK, whole hole": -0.32}}, "run_times": ["r²SCAN ground state, with core levels and field gradients, in VASP, 2 runs (179 to 180 atoms): 670 to 730 s each on 16 vCPUs (AMD EPYC, Intel Xeon).", "r²SCAN single point with a core hole, and its absorption at that density, in VASP, 2 runs (179 to 180 atoms): 2,914 to 3,085 s each on 16 vCPUs (AMD EPYC).", "r²SCAN single point with half a core hole, and its absorption at that density, in VASP, 2 runs (179 to 180 atoms): 2,070 to 2,789 s each on 16 vCPUs (AMD EPYC).", "LAK single point with a core hole, and its absorption at that density, in VASP, 2 runs (179 to 180 atoms): 3,854 to 4,072 s each on 16 vCPUs (AMD EPYC).", "LAK ground state, with core levels and field gradients, in VASP, 2 runs (179 to 180 atoms): 780 to 894 s each on 16 vCPUs (AMD EPYC, Intel Xeon)."]}